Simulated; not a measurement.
{"formula": "CaLaAgS3", "space_group": "Cmcm", "property": "lattice thermal conductivity", "of": {"temperature_K": 300}, "method": {"name": "harmonic phonons by finite displacements in r²SCAN", "program": "Our DFT code for the forces and phonopy 4.13 for the interpolation, with our own scripts for the force constants and sums", "known_error": "In our tests of r²SCAN, 11 of 136 crystals with a measured structure had an imaginary mode, and in 7 crystals whose lowest mode was at 20i to 73i cm⁻¹, VASP's lay within 9 cm⁻¹ of it."}, "notes": ["Wavevectors q are in the reciprocal axes of the conventional cell. After ≡ comes the shortest equivalent one.", "The remaining notes are on the crystal's structure and ground state.", "r²SCAN puts Cu's and Ag's filled d levels too high, so such a compound's gap is typically 0.6 to 1.1 eV too narrow, and can close."], "values": {"conductivity_W_per_m_K": null}, "structure": {"cell": {"a": 4.048, "b": 12.993, "c": 10.908}, "sites": [["Ag", "4c", 0, 0.4826, 0.25], ["Ca", "4c", 0, 0.758, 0.25], ["La", "4a", 0, 0, 0], ["S", "4c", 0, 0.1014, 0.25], ["S", "8f", 0, 0.3555, 0.0776]], "relaxed_in": "r²SCAN", "starting_structure": "a calculated one from the Alexandria database"}, "ground_state": {"method": "r²SCAN", "program": "our DFT code", "energy_above_hull_meV_per_atom": 113, "magnetic_order": "none"}, "notes_on_the_results": {"notes": ["No conductivity was calculated, since the Boltzmann equation needs every phonon to be real.", "There are imaginary modes at 1 of the 6 wavevectors that were calculated. The lowest calculated mode is 29i cm⁻¹ at the zone-boundary point q = (1, 0, 0) ≡ (0, 1, 0). It has 36% of its kinetic energy on La, 32% on Ca, 21% on S and 11% on Ag. Ca moves furthest. So the crystal would distort at 0 K, unless zero-point motion prevents it. Heat can make such a structure stable, which harmonic phonons can't show."]}, "run_times": {"this_property": ["Our DFT code, r²SCAN single point (12 atoms, 96 k-points): 22 s on 4 vCPUs (Intel Xeon).", "Our DFT code, r²SCAN single point, 56 runs: from 7 s (12 atoms, 96 k-points) to 54 s (24 atoms, 48 k-points) on 16 vCPUs, summing to 20 min.", "Our DFT code, r²SCAN DFPT permittivity and Born charges with their ground state (12 atoms, 81 k-points, further k-points of its own for the field's response): 25 s on 16 vCPUs (AMD EPYC).", "phonopy, phonon spectrum and thermal properties from given force constants (12 atoms): 8 s on 4 vCPUs (AMD EPYC).", "phonopy, phonon density of states from given force constants (12 atoms): 6 s on 4 vCPUs (AMD EPYC).", "Together these used 5.4 vCPU-hours."]}}